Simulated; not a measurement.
{"formula": "KTbS2", "space_group": "R-3m", "property": "relaxed structure and formation energy", "method": {"name": "r²SCAN+rVV10", "program": "our DFT code", "known_error": "On compounds with a large volume per atom in our tests, it missed measured formation enthalpies by 0.06 eV per atom and volumes by 1.7% on average. Its competing phases and elements may have used one too. Put on one zero, their energies agreed within 0.13 meV per atom in nine of ten, but about one magnetic run in fifty ended in another state."}, "notes": ["A learned potential took the relaxation's first steps, and DFT finished it. No distortion of lower symmetry was looked for, except any that an order of spins or orbitals brings, so the crystal may be unstable against one.", "The hull is built from a list of measured and predicted phases of these elements, in the same method. Most of those were relaxed by a learned potential and then loosely by DFT, which in a few left the potential's cell as it was.", "Tb is calculated as trivalent, with its 4f electrons held in the core, so their moment and levels are left out. Its PAW file is pslibrary's, regenerated with an added f projector that was set by agreement with VASP.", "The gap in r²SCAN+rVV10 is usually too narrow, but the 4f levels that are left out, above all Pr's and Tb's, can really lie inside a wide gap, and make the real one narrower still."], "structure": {"cell": {"a": 4.037, "c": 21.801}, "sites": [["K", "3a", 0, 0, 0], ["Tb", "3b", 0, 0, 0.5], ["S", "6c", 0, 0, 0.2351]], "relaxed_in": "r²SCAN+rVV10", "before_relaxation": {"source": "a measured one from the Crystallography Open Database", "space_group": "R-3m", "cell": {"a": 4.052, "c": 21.885}, "sites": [["K", "3a", 0, 0, 0], ["Tb", "3b", 0, 0, 0.5], ["S", "6c", 0, 0, 0.2346]]}}, "values": {"formation_energy_eV_per_atom": -2.198, "energy_above_hull_meV_per_atom": 0, "band_gap_eV": 2.6, "gap_is_direct": false, "least_direct_gap_eV": 3.25, "density_g_per_cm3": 4.24, "volume_Å3_per_atom": 25.65, "magnetic_order_without_4f_moments": "none", "dimensions_of_bonding": 3, "is_polar": false, "nearest_neighbours_Å": {"Tb–S": 2.77, "K–S": 3.17}, "neighbours": {"K": "6 S at 3.17 Å [KS₆ octahedron, angles 79 to 101°]", "Tb": "6 S at 2.77 Å [TbS₆ octahedron, angles 86 to 94°]", "S": "3 Tb at 2.77 Å and 3 K at 3.17 Å"}, "lowest_mixture_of_other_formulas": [{"formula": "Tb2S3", "space_group": "Pnma", "share_of_atoms": 0.625, "formation_energy_eV_per_atom": -2.441, "structure_is_from": "the Materials Project"}, {"formula": "K2S", "space_group": "Fm-3m", "share_of_atoms": 0.375, "formation_energy_eV_per_atom": -1.27, "structure_is_from": "the Materials Project"}], "energy_above_that_mixture_meV_per_atom": -197}, "measured": ["Measured at 295 K: a = 4.052 Å and c = 21.885 Å (Havlák et al., Acta Crystallographica C, 2015; COD 2020011). The relaxed volume is 1.1% smaller. In the measured cell, the relaxed fractional coordinates put every atom within 0.02 Å of its measured place.", "Measured: volume 25.94 Å³/atom (295 K, diffraction)."], "notes_on_the_results": {"notes": ["The formation energy is relative to bcc K, hcp Tb (with weak ferromagnetic 5d moments in r²SCAN+rVV10; another order or stacking of that metal may lie slightly lower) and orthorhombic S₈.", "Another structure of this formula, one built by analogy with a form of CsTbS₂, in space group P6_3/mmc, lies 6 meV per atom above the crystal.", "The relaxed crystal is itself among the listed phases, one from the Materials Project, and the Materials Project or the COD lists a sample in its space group.", "Formation energies here have false steps from one lanthanide to the next. The energy above the hull mostly cancels these steps. These calculations overstate the lanthanides' contraction. In our r²SCAN tests against measured cells, insulators' volumes were typically 2% too large with Pr or Nd and 1 to 2% too small with Dy to Tm, against 0.5% too large with Y, La or Lu.", "No moments survive from a start with parallel spins.", "The band gap is indirect, from Γ to the zone-boundary point k = (0, 0.5, 1). The least direct gap lies at the zone-boundary point k = (0, 0.5, 1). Here k is in the reciprocal axes of the conventional cell."]}, "run_times": {"relaxation_and_ground_state": ["Our DFT code, r²SCAN+rVV10 single point, 2 runs (4 atoms): 7 s (108 k-points, spin-polarised) and 7 s (400 k-points) on 4 vCPUs (AMD EPYC).", "Our DFT code, r²SCAN+rVV10 relaxation (4 atoms, 108 k-points, 5 steps): 8 s on 4 vCPUs (AMD EPYC).", "Our DFT code, r²SCAN+rVV10 single point with band energies, 2 runs (4 atoms, 108 k-points): 4 s (bands at 8 k-points) and 7 s (bands at 68 k-points) on 4 vCPUs (AMD EPYC).", "Together these used 2.2 vCPU-minutes."]}}